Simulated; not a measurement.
{"series": "The I1 stacking fault on (0 0 0 1) in hcp Zr, by normal strain", "what_changes": "the normal strain", "about": "These values are gathered from the members' own records, and the series may have further members that aren't given here. A pair of members is compared in the methods that have both. The methods disagree on it if two put it in opposite orders, each by more than any stated margin, and it's otherwise too close to tell if one is within that margin. Signs are counted likewise. A percentage is null where the mean size is within the margin. Agreement between methods doesn't show that they're right.", "quantities": [{"quantity": "the fault's energy, in mJ/m²", "methods_and_checks": [{"for": ["−3% of normal strain", "+3% of normal strain"], "about": "r²SCAN relaxed a member in the DFT code, with plane waves and PAW, and any other functional is a single point on that structure, scaled to its own volume but for HSE06 and TASK. The strain lies along the normal, with the plane's lattice held. Every functional's energy is at r²SCAN's constant normal stress, and counts the work done against that, which is most of the strain's effect, so their agreement on it says little. Against measured intrinsic faults in eight fcc metals, three of them from compilations, the median error was 7% (11 mJ/m²) in r²SCAN, 9% in PBEsol and 21% in RPBE. Other stackings weren't checked, nor any hcp metal but Co. The effect of strain or of carriers hasn't been checked against measurements."}, {"for": ["none"], "about": "r²SCAN relaxed a member in the DFT code, with plane waves and PAW, and any other functional is a single point on that structure, scaled to its own volume but for HSE06 and TASK. Against measured intrinsic faults in eight fcc metals, three of them from compilations, the median error was 7% (11 mJ/m²) in r²SCAN, 9% in PBEsol and 21% in RPBE. Other stackings weren't checked, nor any hcp metal but Co."}], "members": [{"member": "−3% of normal strain", "r2SCAN": 191.0, "PBEsol": 164.0, "RPBE": 164.0, "LDA": 153.0}, {"member": "none", "r2SCAN": 175.0, "PBEsol": 157.0, "RPBE": 150.0, "LDA": 151.0}, {"member": "+3% of normal strain", "r2SCAN": 159.0, "PBEsol": 147.0, "RPBE": 136.0, "LDA": 145.0}], "agreement": {"margin": 2.0, "all methods": {"on_each_member's_sign": {"agree": 3, "disagree": 0}, "on_each_pair's_order": {"agree": 2, "disagree": 0, "too_close_to_tell": 1}}, "PBEsol against r2SCAN": {"on_each_member's_sign": {"agree": 3, "disagree": 0}, "on_each_pair's_order": {"agree": 3, "disagree": 0}, "mean_difference": -19.0, "mean_absolute_difference_as_percent_of_the_mean_size": 10.9, "mean_absolute_difference_in_changes_between_members_as_percent_of_their_mean_size": 46.9}, "RPBE against r2SCAN": {"on_each_member's_sign": {"agree": 3, "disagree": 0}, "on_each_pair's_order": {"agree": 3, "disagree": 0}, "mean_difference": -25.0, "mean_absolute_difference_as_percent_of_the_mean_size": 14.3, "mean_absolute_difference_in_changes_between_members_as_percent_of_their_mean_size": 12.5}, "LDA against r2SCAN": {"on_each_member's_sign": {"agree": 3, "disagree": 0}, "on_each_pair's_order": {"agree": 2, "disagree": 0, "too_close_to_tell": 1}, "mean_difference": -25.3, "mean_absolute_difference_as_percent_of_the_mean_size": 14.5, "mean_absolute_difference_in_changes_between_members_as_percent_of_their_mean_size": 75.0}}}]}